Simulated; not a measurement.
{"formula": "La3Mg4Cu4", "space_group": "Immm", "property": "Bader charges", "method": {"name": "r²SCAN, with Bader's analysis of the density", "program": "our DFT code", "known_error": "In our tests on over 100 crystals, our DFT code's and VASP's mean charges of an element differed by 0.01 e in the median, and by about 0.3 e at most, in perchlorates, where our DFT code's match a calculation with all the electrons."}, "notes": ["Sites are numbered by element in the order of the structure's list, and are given only where an element's atoms differ by 0.05 e or more.", "A Bader charge is not an oxidation state: in a salt it's usually smaller, and in an alloy it also counts how the atoms share the space.", "Our own script averages the atoms' charges, and gives any maximum of the density on a bond between two like atoms of a non-metal or metalloid to those atoms.", "Electrons between the atoms, as in an electride, count as an atom's unless the density has a maximum there."], "values": {"mean_charges_e": {"La": 1.2, "Mg": 1.28, "Cu": -2.19}, "charges_of_unlike_sites_e": {"La1": 1.32, "La2": 1.15, "Cu1": -1.75, "Cu2": -2.63}, "mean_basin_volumes_Å3": {"La": 25.5, "Mg": 9.2, "Cu": 33.9}}, "structure": {"cell": {"a": 3.997, "b": 8.239, "c": 15.105}, "sites": [["La", "2a", 0, 0, 0], ["La", "4j", 0.5, 0, 0.3878], ["Mg", "8l", 0, 0.3123, 0.3234], ["Cu", "4h", 0, 0.2042, 0.5], ["Cu", "4i", 0, 0, 0.2351]], "relaxed_in": "r²SCAN", "starting_structure": "a calculated one from the Alexandria database"}, "ground_state": {"method": "r²SCAN", "program": "our DFT code", "energy_above_hull_meV_per_atom": 50, "magnetic_order": "none"}, "run_times": {"this_property": ["Our DFT code, r²SCAN single point with Bader charges (11 atoms, 400 k-points): 16 s on 16 vCPUs (AMD EPYC)."]}}